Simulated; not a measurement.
{"formula": "Na4LaSc3Se8", "space_group": "R-3m", "property": "Bader charges", "method": {"name": "r²SCAN, with Bader's analysis of the density", "program": "our DFT code", "known_error": "In our tests on over 100 crystals, our DFT code's and VASP's mean charges of an element differed by 0.01 e in the median, and by about 0.3 e at most, in perchlorates, where our DFT code's match a calculation with all the electrons."}, "notes": ["A Bader charge is not an oxidation state: in a salt it's usually smaller, and in an alloy it also counts how the atoms share the space.", "Our own script averages the atoms' charges, and gives any maximum of the density on a bond between two like atoms of a non-metal or metalloid to those atoms.", "The remaining notes are on the crystal's structure and ground state.", "The gap in r²SCAN is typically 20 to 30% too narrow, by our tests."], "values": {"mean_charges_e": {"Na": 0.86, "La": 1.81, "Sc": 1.83, "Se": -1.34}, "mean_basin_volumes_Å3": {"Na": 9.7, "La": 20.8, "Sc": 11.1, "Se": 37.3}}, "structure": {"cell": {"a": 8.096, "c": 20.691}, "sites": [["Na", "3a", 0, 0, 0], ["Na", "9e", 0.5, 0, 0], ["La", "3b", 0, 0, 0.5], ["Sc", "9d", 0.5, 0, 0.5], ["Se", "6c", 0, 0, 0.2391], ["Se", "18h", 0.1561, 0.8439, 0.0912]], "relaxed_in": "r²SCAN", "starting_structure": "a calculated one from the Alexandria database"}, "ground_state": {"method": "r²SCAN", "program": "our DFT code", "energy_above_hull_meV_per_atom": 31, "magnetic_order": "none"}, "run_times": {"this_property": ["Our DFT code, r²SCAN single point with Bader charges (16 atoms, 100 k-points): 35 s on 4 vCPUs (Intel Xeon)."]}}